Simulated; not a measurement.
{"formula": "UNH", "space_group": "R-3m", "property": "optical response and colour of a metal", "method": {"name": "r²SCAN", "program": "dft", "known_error": "In our tests on 21 metals, its reflectance near 633 nm missed the measured one by 4 percentage points in the median, but by 19 to 28 in copper, TiN and AuAl₂, and in an earlier test by 38 in VN."}, "notes": ["The spectrum is that of independent particles, without local fields or spin–orbit coupling. The free electrons' damping isn't calculated, but taken as 0.1 eV. The transitions between bands are smeared by 0.1 eV, and their lifetimes, which would smooth peaks and dips, are left out.", "A reflectance is a flat surface's at normal incidence, and the colour is that of its mirror reflection in daylight. They and ε are means over polarisations. The film is free-standing and has that mean ε, and the sunlight is AM1.5G. The sphere is far smaller than the wavelength, and a value for a range is a mean over photon energy. The dip is the lowest clear local minimum from 390 to 750 nm, and its place is only rough.", "These are the figures of the magnetic order that is given, and can change much with that order. The plasma energy and colour can be far off if the moments are false. Correlation, which makes the electrons of a narrow f band heavier, is left out, so the real plasma energies are probably lower. r²SCAN misplaces the f levels of uranium, so the transitions from or to them are unreliable.", "The lowest plasmon is taken as the first energy at which ε₁ rises through zero with an ε₂ under 2, or under 5 if that zero is sharp. The strongest peak of energy loss can lie far higher. Over 8 eV ε₁ often grazes zero, so the plasmon can be many eV wide, and another zero could have counted. Its energy hasn't been tested against measurement.", "The remaining notes are on the crystal's structure and ground state.", "A partly filled 5f shell has several states in r²SCAN, and a calculation can end in one that is up to 0.1 eV per atom above the lowest, with another gap and another ranking of the magnetic orders. In our tests, r²SCAN's volumes for metals with moments on uranium ran from 4% too small to 7% too large. In our tests against measurement, r²SCAN bound U₂N₃ too strongly, by 0.12 to 0.15 eV per atom, though it had UN's formation energy right.", "DFT can miss strong correlation in the 5f bands of uranium, so the real states at the Fermi level may be quite different.", "r²SCAN can give a metal moments that are too large, or that the real one lacks, and can choose the wrong order."], "caution": "The crystal's structure or ground state is in some doubt; see the notes after the results.", "values": {"unscreened_plasma_energy_of_free_electrons_eV": 1.24, "least_unscreened_plasma_energy_over_polarisations_eV": 1.14, "polarisation_of_plasmon_and_onset": "along c", "lowest_plasmon_eV": 16.37, "interband_onset_eV": null, "reflectance_percent": {"450 nm": 21, "550 nm": 18, "633 nm": 19, "650 nm": 18}, "permittivity_at_633_nm": {"ε1": 3.9, "ε2": 3.5}, "dip_in_reflectance": {"wavelength_nm": 550, "reflectance_percent": 18}, "interband_ε2": {"0.5 eV": 31, "0.75 eV": 23, "1 eV": 13, "1.25 eV": 10, "1.5 eV": 6.5, "2 eV": 3.6, "3 eV": 2.8, "5 eV": 6.3}, "colour_CIELAB": {"L*": 50, "a*": 3, "b*": -6, "C*": 7}, "sunlight_absorbed_by_an_opaque_piece_percent": 68, "daylight_through_a_10_nm_film_percent": 71, "width_of_hyperbolic_range_eV": 0.0, "absorption_of_a_small_sphere_in_water_um2_per_um3": {"400 to 700 nm": 8.4, "700 to 1350 nm": 13}, "mean_interband_ε2_from_800_to_2500_nm": 16}, "structure": {"cell": {"a": 3.827, "c": 18.571}, "sites": [["U", "6c", 0, 0, 0.2427], ["N", "6c", 0, 0, 0.1172], ["H", "6c", 0, 0, 0.3699]], "relaxed_in": "r²SCAN", "starting_structure": "a calculated one, made by putting other elements into a structure from the Materials Project or the Crystallography Open Database and relaxing it with the learned potential PET-OMat"}, "ground_state": {"method": "r²SCAN", "program": "dft", "energy_above_hull_meV_per_atom": 0, "magnetic_order": "ferromagnetic"}, "notes_on_the_results": {"notes": ["The free electrons' plasma energy is 1.24 eV (1.1 across c and 1.4 along c). The plasmon is given for light polarised along c, where the crystal conducts best. That polarisation's ε₁ first rises through zero at 0.22 eV, but with an ε₂ of 60 that is too damped to count as a plasmon. The lowest zero that is sharp, or has little loss, is the plasmon at 16.37 eV.", "Up to 8 eV, the mean ε₂ of the transitions between bands has a local peak of 9.8 at 3.9 eV. For light polarised along c, the ε₂ of the transitions between bands is already over 1 at 0.3 eV, the lowest energy that is looked at, so no onset is given. A clear window, in which it stays under 1 just above the plasmon, is looked for only where the plasmon lies under 5 eV.", "At 633 nm, depending on the polarisation, it reflects 20% across c and 17% along c, a contrast of 3 points.", "Between 0.5 and 5 eV, a small sphere of it in water absorbs with its most prominent peak at 1.56 eV, where its cross-section for each volume is 18 μm² per μm³ and ε is 0.51 + 6.5i for the polarisation that absorbs most. By 5 eV that cross-section has risen further, to 41. The sphere's plasmon needs ε₁ near −3.5 and a small ε₂.", "From 1.13 eV to 1.45 eV, ε₁ is negative for one polarisation and positive for another, and that is the widest of several such stretches. But to count as hyperbolic it has to be larger in size than ε₂ in both, and no such range is 0.05 eV wide. Within that stretch it comes nearest at 1.24 eV, where ε is 1.1 + 11i across c and −3.8 + 11i along c.", "The remaining notes are on the crystal's structure and ground state.", "The ground state's moments on uranium are the spins alone, without the orbital moments that spin–orbit coupling brings. The real moments on uranium, and their order, may be quite different, and in many such metals they vanish."]}, "run_times": {"this_property": ["r²SCAN single point with independent-particle optics (6 atoms, 1,323 k-points, 50 empty bands, k·p interpolation between the k-points, spin-polarised): 17 min on 4 vCPUs (Intel Xeon)."]}}